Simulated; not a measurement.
{"formula": "La2Sc2O5", "space_group": "Imma", "property": "surface energy and work function", "of": {"face": "(1 0 1)", "terminations": ["La4O3, with 2 O at 1.64 Å beneath it as cut", "2 O, with Sc4O3 at 0.38 Å beneath it as cut"]}, "method": {"name": "r²SCAN on a slab", "program": "dft", "known_error": "In our r²SCAN tests, work functions were 0.2 eV too low on average and up to 0.7 (37 faces of 16 crystals), and five elements' mean surface energies within 21% of measurement; compounds' are untested."}, "notes": ["The surface stress is rough: in our test on one face of a metal, it went from 0.8 to 1.9 N/m with the mesh and the thickness.", "The cut breaks 15.4 La–O (2.38 to 2.90 Å), 4.6 Sc–O (2.08 to 2.10 Å) and 3.1 La–Sc (3.43 Å) bonds per nm², for the two new faces together.", "The slab's two sides differ, so its energy and stress are their means, and any pair of numbers is in the order of the terminations.", "The slab is bare and stoichiometric. A learned potential (PET-OMat) chose its cut and starting positions, from which r²SCAN relaxed it, with its middle held. A reconstruction may have been missed, and no other thickness was tried."], "caution": "The crystal's structure or ground state is in some doubt; see the notes after the results.", "values": {"mean_surface_energy_J_per_m2": 1.1, "work_function_eV": [2.35, 1.84], "mean_tensile_surface_stress_averaged_over_directions_N_per_m": 0.7, "outer_atoms_move_out_from_slab_middle_A": [{"La": -0.13, "O": 0.03}, {"O": -0.36}]}, "structure": {"cell": {"a": 5.679, "b": 16.075, "c": 5.738}, "sites": [["La", "8h", 0, 0.1278, 0.4915], ["Sc", "4a", 0, 0, 0], ["Sc", "4e", 0, 0.25, 0.9809], ["O", "4c", 0.25, 0.25, 0.25], ["O", "8g", 0.25, 0.0313, 0.25], ["O", "8h", 0, 0.1257, 0.9067]], "relaxed_in": "r²SCAN", "starting_structure": "a calculated one from the Alexandria database", "slab": {"atoms": 54, "thickness_A": 12.1, "surface_cell": {"a": 8.07, "b": 8.99, "gamma": 116.7}}}, "ground_state": {"method": "r²SCAN", "program": "dft", "energy_above_hull_meV_per_atom": 88, "magnetic_order": "none"}, "notes_on_the_results": {"notes": ["The remaining notes are on the crystal's structure and ground state.", "The ground state's bands, in r²SCAN, touch or overlap only slightly, and that functional can close a real gap."]}, "run_times": {"this_property": ["The learned potential PET-OMat, first guess at the structure, which DFT may not use (18 atoms): 8 s on 4 vCPUs (AMD EPYC).", "The learned potential PET-OMat, screening and relaxations of candidate slabs, 4 runs (at most 112 atoms): from 2.8 min (1 face) to 12 min (14 faces) on 16 vCPUs (AMD EPYC), summing to 22 min.", "r²SCAN relaxation in a fixed cell, 5 runs (cell with vacuum): from 84 s (54 atoms, 25 k-points, 7 steps) to 4.2 min (72 atoms, 21 k-points, 9 steps) on 16 vCPUs, summing to 16 min.", "r²SCAN single point, 2 runs: 78 s (18 atoms, 833 k-points) and 11 min (54 atoms, 49 k-points, cell with vacuum) on 4 vCPUs.", "r²SCAN single point, 8 runs: from 67 s (36 atoms, 420 k-points) to 4.8 min (72 atoms, 35 k-points, cell with vacuum) on 16 vCPUs, summing to 17 min.", "r²SCAN single point with band energies (54 atoms, 49 k-points, bands at 13 k-points, cell with vacuum): 6 s on one H100 GPU.", "Together these used 16 vCPU-hours and 6 s of an H100.", "These runs were for 5 cuts of its faces together."]}}